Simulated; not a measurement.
{"formula": "CH2N6O2", "space_group": "P-1", "property": "orbital make-up of the electronic states", "method": {"name": "r²SCAN+rVV10, with Löwdin's projections of the states", "program": "our DFT code", "known_error": "In our tests on 61 crystals, our DFT code and VASP agreed within 0.05 eV on a centre and 1 point on a share nine times in ten, but another choice of orbitals often changes a share by 10 to 60% of itself, and typically moves a centre by 0.1 eV, or by 0.3 for an early metal's d and 0.7 for a metal's p."}, "notes": ["Our DFT code projects the states on free atoms' orbitals, made orthogonal by Löwdin's method, and our own script averages over energy, so counts and shares are approximate.", "A shell's centre is the mean energy of the middle 80% of its filled states, over all its element's atoms, and its marks are the means around their 10% and 90% points. Its count includes its share of the bonds, so a formally empty shell has one too.", "Energies are from the valence-band top, and states are counted down to −12 eV. A shell may have gaps between its marks, so its centre is a mean and needn't be a level. Weight in a distant band can pull a mark far out, and the centre too.", "The shares of the highest filled and the lowest empty state are means over any states that are degenerate with them. Those within 0.3 eV can differ, since a flatter band nearby can outweigh that state.", "The rest of the states lies in shells that aren't named, such as most elements' outer s, or in no orbital, as between the atoms.", "The remaining notes are on the crystal's structure and ground state.", "In a crystal of molecules, the gap in r²SCAN+rVV10 was typically 35 to 45% narrower than by G₀W₀ in our tests."], "caution": "Some of these results are doubtful; see the notes after them.", "values": {"filled_shells": {"C 2p": {"electrons_per_atom": 1.9, "centre_eV": -6.77, "lower_mark_eV": -10.8, "upper_mark_eV": -3.5}, "H 1s": {"electrons_per_atom": 0.5, "centre_eV": -7.34, "lower_mark_eV": -9.4, "upper_mark_eV": -5.1}, "O 2p": {"electrons_per_atom": 4.4, "centre_eV": -2.64, "lower_mark_eV": -7.7, "upper_mark_eV": -0.1}, "N 2p": {"electrons_per_atom": 3.0, "centre_eV": -4.67, "lower_mark_eV": -8.5, "upper_mark_eV": -0.5}}, "shares_within_0.3_eV_of_the_valence_band_top_percent": {"O 2p": 61, "N 2p": 34, "the rest": 4}, "shares_within_0.3_eV_of_the_conduction_band_bottom_percent": {"N 2p": 50, "O 2p": 31, "C 2p": 16, "the rest": 3}, "shares_of_the_highest_filled_state_percent": {"O 2p": 73, "N 2p": 21, "C 2p": 1, "the rest": 5}, "shares_of_the_lowest_empty_state_percent": {"N 2p": 49, "O 2p": 29, "C 2p": 17, "H 1s": 1, "the rest": 4}}, "structure": {"cell": {"a": 7.058, "b": 7.686, "c": 9.678, "alpha": 74.1, "beta": 69.17, "gamma": 81.3}, "sites": [["C", "2i", 0.0523, 0.4912, 0.2242], ["C", "2i", 0.2973, -0.002, 0.7493], ["H", "2i", 0.1329, 0.8271, 0.9372], ["H", "2i", 0.2037, 0.6516, 0.2792], ["H", "2i", 0.3492, 0.537, 0.1367], ["H", "2i", 0.361, 0.8926, 0.9425], ["O", "2i", 0.1522, 0.2418, 0.9628], ["O", "2i", 0.2609, 0.7893, 0.3829], ["O", "2i", 0.3653, 0.3719, 0.0111], ["O", "2i", 0.3988, 0.9612, 0.1589], ["N", "2i", 0.0281, 0.3807, 0.147], ["N", "2i", 0.1217, 0.4662, 0.6632], ["N", "2i", 0.145, 0.0016, 0.689], ["N", "2i", 0.1732, 0.096, 0.5577], ["N", "2i", 0.1741, 0.1738, 0.4411], ["N", "2i", 0.19, 0.3317, 0.0373], ["N", "2i", 0.2133, 0.5691, 0.2097], ["N", "2i", 0.2803, 0.5196, 0.6613], ["N", "2i", 0.2666, 0.8899, 0.8853], ["N", "2i", 0.4005, 0.8853, 0.2888], ["N", "2i", 0.4344, 0.5574, 0.6473], ["N", "2i", 0.4507, 0.1033, 0.6587]], "relaxed_in": "r²SCAN+rVV10", "starting_structure": "a measured one from the Crystallography Open Database"}, "ground_state": {"method": "r²SCAN+rVV10", "program": "our DFT code", "energy_above_hull_meV_per_atom": 598, "magnetic_order": "none"}, "notes_on_the_results": {"notes": ["What a shell has below the lowest energy that is counted, as in the 2s bands of N, O and F, is left out, so its count can be short. That limit may run through a band here, so the marks and centres of C 2p may depend on it.", "The remaining notes are on the crystal's structure and ground state.", "Its volume ends 7% smaller than in the measured structure from which it began. The calculation leaves out thermal and zero-point expansion."]}, "run_times": {"this_property": ["Our DFT code, r²SCAN+rVV10 single point with density of states (44 atoms, 48 k-points, 504-point k-mesh for the density of states): 2.2 min on 16 vCPUs (AMD EPYC)."]}}